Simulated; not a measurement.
{"formula": "BaSrIn2Sn2", "space_group": "P6_3/mmc", "property": "electric field gradients and quadrupole couplings", "method": {"name": "r²SCAN", "program": "dft", "known_error": "In our tests on 74 crystals, 83 quadrupole couplings of various elements lay typically 10% from the measured ones, and within 25% four times in five, though small ones can be far off."}, "notes": ["The gradients are for atoms at rest. Vzz is the tensor's principal value of largest size. A coupling is the size of eQVzz/h, for the isotope's tabulated quadrupole moment Q (Stone, IAEA, INDC(NDS)-0833, 2021).", "Spin–orbit coupling is left out, which can move the gradients at and beside In and Sn. In our tests it moved some heavy elements' by next to nothing, and Bi's in Bi₂Se₃ by over half."], "caution": "Some of these results are doubtful; see the notes after them.", "values": {"sites": {"Ba": {"Vzz_1e21_V_per_m2": 4.23, "asymmetry": 0.0, "isotope": "137Ba", "quadrupole_coupling_size_MHz": 24.2, "highest_NQR_line_MHz": 12.1}, "Sr": {"Vzz_1e21_V_per_m2": 1.52, "asymmetry": 0.0, "isotope": "87Sr", "quadrupole_coupling_size_MHz": 11.2, "highest_NQR_line_MHz": 1.87}, "In": {"Vzz_1e21_V_per_m2": 6.01, "asymmetry": 0.0, "Vzz_axis": "along c", "isotope": "115In", "quadrupole_coupling_size_MHz": 112, "highest_NQR_line_MHz": 18.7}, "Sn": {"Vzz_1e21_V_per_m2": -5.47, "asymmetry": 0.0}}}, "structure": {"cell": {"a": 4.841, "c": 19.801}, "sites": [["Ba", "2b", 0, 0, 0.25], ["Sr", "2a", 0, 0, 0], ["In", "4f", "1/3", "2/3", 0.1472], ["Sn", "4f", "1/3", "2/3", 0.6051]], "relaxed_in": "r²SCAN", "starting_structure": "a calculated one from the Open Quantum Materials Database"}, "ground_state": {"method": "r²SCAN", "program": "dft", "energy_above_hull_meV_per_atom": 30, "magnetic_order": "none"}, "notes_on_the_results": {"notes": ["By Löwdin's projections, In's p orbital along the axis of Vzz holds 0.67 electrons, and the two across it 0.68 each on average. These counts move charge from anions to cations, so they compare only between sites with like neighbours, and to about 0.03 electron. In our tests an imbalance of under 0.2 electron followed the gradient poorly.", "At Ba, Sr and Sn, a coarser mesh of k-points may change the gradient by up to a quarter, or by 0.04 × 10²¹ V/m² where it is small.", "The remaining notes are on the crystal's structure and ground state.", "The crystal lies 30 meV per atom above another structure of this formula, one from OQMD in space group P6_3/mmc too but with its atoms arranged differently."]}, "run_times": {"this_property": ["r²SCAN single point with electric field gradients (12 atoms, 676 k-points): 12 s on 16 vCPUs (AMD EPYC).", "r²SCAN single point with electric field gradients (12 atoms, 300 k-points): 20 s on 4 vCPUs (AMD EPYC).", "r²SCAN single point (12 atoms, 300 k-points): 27 s on 4 vCPUs (AMD EPYC).", "Together these used 6.3 vCPU-minutes."]}}